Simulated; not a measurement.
{"material": "amorphous Sb₂₉Ge₂₁S₅₀", "family": "selector and phase-change alloys", "design": {"base": "S", "second": "Ge", "second_percent": 21, "third": "Sb", "third_percent": 29, "fourth": null, "fourth_percent": 0}, "nominal_atomic_percent": {"Ge": 21.0, "S": 50.0, "Sb": 29.0}, "method": "A learned potential (a NEP) cooled 6 melts of about 100 atoms (starting temperature 1200 K) at 0.7 K/ps, under 0.3 GPa, and another, PET-MAD, annealed them. r²SCAN+rVV10 then relaxed each glass's atoms and volume at 0 K. The melts were cooled under a load, which was chosen to bring six trial glasses near their measured densities. So fast a quench leaves more disorder than a real glass has, and the composition may really crystallise or unmix. VASP then calculated the cells in r²SCAN+rVV10 at one k-point, without spin. A cell counts as relaxed if no force is over 0.15 eV/Å. A learned potential proposes how the ions follow a strain or a field, and directions in which it slides are pinned. That can leave one cell's modulus a fifth too high. The moduli are Voigt's averages, an upper bound. Neighbours are counted within 0.4 Å of the sum of their covalent radii but not across four-membered rings, and their means are over the atoms. The mean bond length averages each kind of bond's median. The formation energy is from the elements' crystals and molecules, whose runs had their own cutoff and k-meshes, with no correction. The electrons' responses are plain r²SCAN's. The spectrum is of independent electrons on a finer mesh, with the empty bands raised by HSE06's shift. Tauc's line is fitted where α is 100,000 to 400,000 per cm. The index is at 1550 nm, from that spectrum alone. The index leaves out the defects' absorption, below the Tauc gap or under 0.25 eV in r²SCAN. A nearly gapless cell's index can be a fifth from the others'.", "check_against_measurements": {"summary": "Against measurements on chalcogenide films and glasses, this method's mean error, and its root-mean-square error in a change, were: density 3% low and 4% (32 cases, and 1 with no value); Young's modulus 14% low and 20% (32 cases); index 7% high and 11% (18 cases); dielectric constant κ 4% high and 24% (8 cases, and 2 with no value); Tauc gap 22% low and 29% (27 cases). Over amorphous materials of all sorts, they were 1% high and 2% for 50 bond lengths, and 1% high and 13% for 53 coordination numbers. Between like materials the Tauc gap did no better than predicting no change. There were too few cases to judge dielectric constant κ. No formation energy or thermal conductivity was compared.", "properties": {"density": {"bar": "met", "least_change_taken_as_resolved": "10%"}, "Young's modulus": {"bar": "missed, with an error in a change of 20%, against a bar of 13% and 44% for predicting no change", "least_change_taken_as_resolved": "22%"}, "refractive index": {"bar": "missed, with an error in a change of 11%, against a bar of 3.5% and 22% for predicting no change", "least_change_taken_as_resolved": "13%"}, "mean bond length": {"bar": "missed, with an error in a change of 2.7% among films, against a bar of 2% and 22% for predicting no change", "least_change_taken_as_resolved": "4%"}, "mean coordination number": {"bar": "missed, with an error in a change of 13% (15% among films), against a bar of 10% and 69% for predicting no change", "least_change_taken_as_resolved": "17%"}}, "failed": {"Tauc gap, between like materials": "an error in a change of 29%, against a bar of 9% and 24% for predicting no change"}}, "remarks": ["Tauc's line is fitted to the cells' mean r²SCAN spectrum of independent electrons, raised by that much, where α is 100,000 to 400,000 cm⁻¹."], "density_g_per_cm3": {"mean": 4.097, "standard_error": 0.025, "cells": 6}, "youngs_modulus_gpa": {"mean": 24.696, "standard_error": 0.78, "cells": 6}, "refractive_index": {"mean": 3.104, "standard_error": 0.048, "cells": 4}, "static_dielectric_constant": {"mean": 17.117, "standard_error": 0.015, "cells": 2}, "tauc_gap_ev": {"mean": 1.19, "standard_error": 0.055, "cells": 4}, "mean_coordination": {"mean": 2.717, "standard_error": 0.012, "cells": 6}, "mean_bond_length_angstrom": {"mean": 2.456, "standard_error": 0.001, "cells": 6}, "formation_energy_ev_per_atom": {"mean": -0.16, "standard_error": 0.002, "cells": 6}, "reuss_lower_bound_on_youngs_modulus_gpa": 22.812, "neighbours": {"Ge": {"Ge": {"number": 0.286, "median_distance_angstrom": 2.505}, "S": {"number": 2.984, "median_distance_angstrom": 2.26}, "Sb": {"number": 0.413, "median_distance_angstrom": 2.716}}, "S": {"Ge": {"number": 1.253, "median_distance_angstrom": 2.26}, "Sb": {"number": 0.867, "median_distance_angstrom": 2.492}}, "Sb": {"Ge": {"number": 0.299, "median_distance_angstrom": 2.716}, "S": {"number": 1.494, "median_distance_angstrom": 2.492}, "Sb": {"number": 1.253, "median_distance_angstrom": 2.915}}}, "spectrum": {"note": "Near and below the gap it includes the defect states that so fast a quench leaves.", "photon_energy_ev": [0.2, 0.7, 1.2, 1.7, 2.2, 2.7, 3.2, 3.7, 4.2], "epsilon_2": [0.0, 1.583, 0.946, 2.716, 4.667, 6.942, 9.002, 9.912, 10.464]}, "notes_on_the_results": {"remarks": ["Cell 1 gave no response to a field. The electrons didn't reach self-consistency.", "Cell 2 gave no response to a field. Its ε∞ was very uneven or far too large, as a level in the gap can make it, and is left out.", "HSE06's highest filled and lowest empty levels at Γ, which may be a defect's, lie 1.02, 0.52, 0.86, 1.06 eV apart in the cells. It puts the six levels on each side of the gap 0.39 eV further apart, on average, than r²SCAN does.", "The cells' own indices are 3.241, 3.053, 3.043, 3.072, and those cells' mean density is 4.095 g/cm³."]}, "run_times": ["melt and quench on a learned NEP in LAMMPS, and an anneal on PET-MAD-S 1.6, 6 runs (98 to 102 atoms): 728 to 781 s each on 4 vCPUs (Intel Xeon).", "r²SCAN+rVV10 relaxation in VASP, 6 runs (98 to 102 atoms): 571 to 1,803 s each on 16 vCPUs (AMD EPYC).", "r²SCAN response to a field in VASP, with no result: 5,773 s on 16 vCPUs (AMD EPYC).", "r²SCAN+rVV10 elastic constants in VASP, 6 runs (98 to 102 atoms): 699 to 1,225 s each on 16 vCPUs (AMD EPYC, Intel Xeon).", "HSE06 levels in VASP, 4 runs (98 to 102 atoms): 153 to 203 s each on 16 vCPUs (AMD EPYC, Intel Xeon).", "r²SCAN optical spectrum in VASP, 4 runs (98 to 102 atoms): 574 to 751 s each on 16 vCPUs (AMD EPYC).", "r²SCAN response to a field in VASP, 3 runs (98 to 102 atoms): 2,226 to 4,170 s each on 16 vCPUs (AMD EPYC).", "r²SCAN+rVV10 force constants in VASP, 3 runs (98 to 102 atoms): 678 to 908 s each on 16 vCPUs (AMD EPYC)."]}